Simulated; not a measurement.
{"material": "amorphous SiO₂/largely crystalline HfO₂ with an oxide layer of 50% Mg and 50% Y", "family": "dipole layers between amorphous silica and largely crystalline hafnia", "design": {"dopant": "Mg", "codopant": "Y", "share": 50}, "added_cations_1e14_per_cm2": {"Mg": 3.63, "Y": 3.63}, "method": "Learned potentials made this structure. NEP89 quenched the two films, and PET-MAD relaxed them, and then, with every mass set to 25 u, melted the middle of the stack at 5000 K, held it at 3200 K for 4.5 ps, cooled it to 1400 K in 9 ps and then to 100 K, and relaxed it. r²SCAN at 500 eV (PAW, Γ point, dipole correction) then relaxed it for up to 12 steps, towards 0.12 eV/Å. Atoms tagged 0 stayed where the potentials put them, and those tagged 2 moved as one body. The undoped stacks' and crystalline oxides' values were calculated beforehand in the DFT code, with the same PAW files. A threshold shift is the vacuum step of a blank, which is the same stack with a layer of HfO₂, less this stack's.", "check_against_measurements": "This method missed its check: for six elements, differences between mean shifts were 0.32 V off, where 0.25 was allowed and predicting no change gives 0.44. That supports a large change's direction, and not its size. The other quantities are unchecked. Measured with Y alone, in other stacks: −0.14 V for 0.1 nm of its oxide, and −0.22 V for 0.7 nm (Zheng et al., IEEE Transactions on Electron Devices, 2022).", "limits": "There is no silicon channel, gate metal or fixed charge, and the layer was put at the interface by hand. The potentials have no explicit long-range electrostatics. PET-MAD's energies favour large dipoles more than r²SCAN's do, so it probably exaggerates differences between layers. The slab's free faces can set its gap. The melt's height is fixed by an assumed volume for each oxide, which the added thickness mostly repeats.", "note": "This is one small glass. Its step scatters from glass to glass by 0.6 to 1.2 V, depending on the layer, so only the mean of many is a prediction. A state's shares are as the DFT code divides it among the atoms, and another division would give other shares.", "zero_of_the_shifts": "The blank only adds HfO₂ to HfO₂, which should shift nothing, yet its vacuum step lies 0.26 ± 0.05 V from that of the stack with no layer, for an unknown cause. So the zero of these shifts is unsure by about that much, and those from the blank were mostly more negative than the measured ones.", "threshold_shift_of_all_cells_V": {"mean": -0.422, "standard_error": 0.072, "cells": 128, "mean_from_the_stack_with_no_layer": -0.158}, "r2SCAN": {"vacuum_step_hafnia_less_silica_eV": -2.098, "slab_gap_eV": 3.76, "highest_filled_state_shares": {"Si": 0.04, "O": 0.95, "Hf": 0.0, "Y": 0.0, "Mg": 0.01}, "lowest_empty_state_shares": {"Si": 0.0, "O": 0.39, "Hf": 0.61, "Y": 0.0, "Mg": 0.0}, "threshold_shift_V": 1.477, "largest_force_left_eV_per_angstrom": 0.035, "dopants": {"Mg": {"effective_coordination_number": 4.33, "oxygen_bond_angstrom": 2.028, "share_of_its_oxygens_on_Si": 0.39, "share_of_its_oxygens_on_Hf": 0.72}, "Y": {"effective_coordination_number": 5.13, "oxygen_bond_angstrom": 2.275, "share_of_its_oxygens_on_Si": 0.4, "share_of_its_oxygens_on_Hf": 0.75}}, "Si_O_Si_bridges": 41, "oxygens_on_one_Si": 14, "O_O_bonds": 0}, "structure_from_the_learned_potentials": {"cell_angstrom": [10.5, 10.5, 29.0], "elements": "Si O O Si Si O O O O Si O O O Si O Si O Si O O O O Si O Si Si Si Si O O Si O O O Si Si Si Si O O O O Si O O O Si O O O O O O O O Si O O O O O O O O O Si O Si O Si O Si O O O Hf O O Hf O Hf Hf Hf O O Hf Hf O Hf O O O Hf O Hf O O O O O Hf Hf O O Hf O Hf O O O O O O Hf Hf O O Hf O O O O O Hf O Hf O O O Hf O Hf O O O Hf Hf O O Hf O O O O O O Y O Mg O O Mg Mg O O Mg O O Y Y O Y", "tags": "011110101110101011011100011100110011010010000101001111111101111000100001212211212121211222211211112122212211112111122122121122222212211212112121111111111111111111", "positions_angstrom": [[6.169, 8.598, 8.586], [0.539, 10.069, 11.771], [9.78, 3.187, 9.752], [9.495, 0.114, 11.712], [7.485, 6.141, 11.518], [3.147, 6.063, 6.827], [4.505, 3.789, 11.367], [7.966, 6.501, 6.084], [5.756, 1.49, 14.477], [8.133, 8.306, 13.361], [9.246, 1.266, 12.826], [3.481, 0.656, 8.247], [5.887, 6.038, 11.579], [1.668, 5.991, 7.517], [8.539, 9.357, 12.185], [1.436, 3.488, 6.218], [1.475, 7.494, 11.409], [5.32, 3.044, 14.478], [7.749, 8.847, 8.777], [2.342, 4.948, 10.989], [4.907, 0.642, 10.286], [7.997, 6.64, 13.013], [9.06, 3.06, 6.564], [9.16, 4.525, 7.208], [2.323, 1.757, 8.434], [9.605, 4.264, 10.922], [4.983, 4.955, 12.376], [1.435, 6.155, 10.5], [2.502, 4.258, 5.205], [5.231, 5.897, 5.427], [8.934, 7.954, 9.418], [8.049, 4.692, 11.1], [0.892, 1.212, 8.956], [1.892, 6.64, 8.997], [4.274, 9.65, 10.735], [9.715, 2.664, 13.53], [6.396, 6.218, 6.571], [1.196, 8.967, 10.752], [6.425, 4.864, 7.508], [9.197, 1.808, 7.597], [6.692, 8.66, 14.058], [5.918, 7.503, 7.426], [6.14, 3.351, 6.931], [2.119, 2.193, 6.882], [5.834, 2.175, 8.001], [2.941, 2.951, 9.344], [3.899, 4.96, 5.854], [2.659, 9.472, 10.26], [10.445, 3.09, 5.623], [4.702, 3.563, 6.182], [5.601, 6.847, 16.469], [3.471, 8.128, 15.247], [10.416, 5.597, 10.541], [0.588, 2.399, 14.342], [5.212, 8.475, 9.961], [2.975, 3.437, 10.898], [2.256, 2.381, 11.807], [9.167, 0.72, 10.213], [7.493, 2.953, 6.048], [2.024, 3.737, 16.236], [8.099, 7.289, 10.624], [10.358, 8.682, 9.756], [10.054, 3.737, 12.374], [9.209, 6.753, 8.415], [0.376, 6.528, 6.596], [5.028, 0.92, 8.665], [8.176, 6.259, 16.044], [9.854, 1.72, 9.079], [5.696, 10.062, 8.165], [9.309, 6.097, 6.966], [1.32, 4.409, 7.578], [4.075, 7.441, 16.531], [7.428, 10.123, 21.978], [2.156, 8.656, 20.088], [2.174, 2.387, 23.743], [5.678, 3.758, 22.268], [3.903, 5.686, 13.315], [1.004, 0.52, 17.928], [3.93, 6.342, 23.371], [2.218, 1.062, 20.134], [2.178, 3.757, 22.27], [3.827, 2.32, 19.694], [9.177, 9.009, 22.27], [0.376, 5.838, 17.857], [5.681, 5.197, 23.794], [7.614, 2.361, 19.608], [9.542, 10.259, 17.808], [7.426, 7.597, 21.786], [0.43, 6.344, 23.371], [0.425, 7.596, 21.786], [9.178, 7.638, 23.744], [5.596, 8.862, 20.113], [1.146, 1.875, 16.267], [5.68, 10.447, 23.793], [2.741, 5.125, 14.858], [5.612, 9.582, 16.326], [9.016, 6.202, 19.527], [9.25, 0.945, 19.452], [2.175, 7.637, 23.746], [0.517, 3.18, 18.11], [2.177, 9.008, 22.272], [7.43, 6.343, 23.37], [3.923, 7.596, 21.787], [3.239, 5.988, 16.725], [0.428, 1.094, 23.368], [0.428, 10.121, 21.98], [0.514, 1.985, 19.731], [4.179, 0.657, 18.58], [9.672, 1.404, 16.513], [6.066, 3.662, 15.818], [0.424, 2.345, 21.784], [5.672, 6.288, 19.412], [9.137, 8.276, 14.627], [7.253, 8.194, 15.99], [7.479, 7.408, 19.747], [9.178, 10.447, 23.794], [3.921, 2.345, 21.784], [3.895, 7.341, 19.765], [0.43, 4.873, 21.981], [2.179, 10.446, 23.794], [2.312, 6.204, 19.462], [5.675, 2.388, 23.739], [0.037, 8.45, 17.754], [0.302, 7.366, 19.468], [2.181, 5.195, 23.795], [3.928, 1.094, 23.369], [9.175, 2.388, 23.74], [3.928, 4.872, 21.98], [5.676, 7.638, 23.742], [9.178, 3.759, 22.268], [9.285, 3.436, 20.182], [7.429, 1.095, 23.367], [3.927, 10.121, 21.98], [6.919, 1.01, 18.213], [3.896, 8.335, 17.953], [5.677, 9.009, 22.269], [2.054, 4.602, 18.145], [7.423, 2.348, 21.783], [5.732, 3.133, 20.093], [5.705, 9.914, 18.257], [9.179, 5.197, 23.794], [9.217, 8.674, 20.121], [7.429, 4.874, 21.978], [3.927, 3.699, 18.204], [7.691, 3.675, 18.08], [8.213, 9.972, 16.33], [4.439, 9.94, 14.423], [4.271, 9.638, 12.337], [9.429, 4.562, 18.492], [2.54, 0.797, 15.233], [7.305, 8.474, 18.106], [2.356, 1.908, 13.593], [2.486, 10.111, 18.824], [2.136, 3.578, 20.078], [6.039, 4.146, 13.413], [7.561, 4.909, 14.664], [8.545, 3.184, 14.529], [1.018, 5.844, 14.576], [5.788, 4.775, 17.723], [7.558, 1.645, 15.978], [3.729, 3.251, 14.313], [10.309, 6.917, 15.924]]}, "structure_after_r2SCAN": {"cell_angstrom": [10.5, 10.5, 29.0], "elements": "Si O O Si Si O O O O Si O O O Si O Si O Si O O O O Si O Si Si Si Si O O Si O O O Si Si Si Si O O O O Si O O O Si O O O O O O O O Si O O O O O O O O O Si O Si O Si O Si O O O Hf O O Hf O Hf Hf Hf O O Hf Hf O Hf O O O Hf O Hf O O O O O Hf Hf O O Hf O Hf O O O O O O Hf Hf O O Hf O O O O O Hf O Hf O O O Hf O Hf O O O Hf Hf O O Hf O O O O O O Y O Mg O O Mg Mg O O Mg O O Y Y O Y", "tags": "011110101110101011011100011100110011010010000101001111111101111000100001212211212121211222211211112122212211112111122122121122222212211212112121111111111111111111", "positions_angstrom": [[6.169, 8.598, 8.586], [0.642, 10.083, 11.734], [9.838, 3.186, 9.729], [9.599, 0.114, 11.708], [7.615, 6.104, 11.485], [3.147, 6.063, 6.827], [4.63, 3.754, 11.288], [7.966, 6.501, 6.084], [6.101, 1.418, 14.465], [8.336, 8.229, 13.308], [9.412, 1.229, 12.871], [3.481, 0.656, 8.247], [6.023, 5.993, 11.515], [1.668, 5.991, 7.517], [8.679, 9.334, 12.172], [1.436, 3.488, 6.218], [1.509, 7.496, 11.41], [5.631, 2.962, 14.408], [7.749, 8.847, 8.777], [2.47, 4.975, 10.987], [4.927, 0.652, 10.284], [8.146, 6.56, 12.988], [9.06, 3.06, 6.564], [9.16, 4.525, 7.208], [2.323, 1.757, 8.434], [9.722, 4.23, 10.927], [5.188, 4.86, 12.315], [1.512, 6.149, 10.508], [2.502, 4.258, 5.205], [5.231, 5.897, 5.427], [8.968, 7.978, 9.394], [8.17, 4.65, 11.098], [0.892, 1.212, 8.956], [1.892, 6.64, 8.997], [4.32, 9.656, 10.742], [9.975, 2.614, 13.53], [6.396, 6.218, 6.571], [1.252, 8.956, 10.72], [6.425, 4.864, 7.508], [9.197, 1.808, 7.597], [6.926, 8.592, 14.051], [5.918, 7.503, 7.426], [6.14, 3.351, 6.931], [2.119, 2.193, 6.882], [5.834, 2.175, 8.001], [2.961, 2.965, 9.318], [3.899, 4.96, 5.854], [2.724, 9.451, 10.25], [10.445, 3.09, 5.623], [4.702, 3.563, 6.182], [5.965, 6.775, 16.44], [3.798, 8.077, 15.272], [10.508, 5.571, 10.552], [0.864, 2.316, 14.314], [5.258, 8.48, 9.984], [3.072, 3.452, 10.869], [2.373, 2.402, 11.8], [9.193, 0.728, 10.236], [7.493, 2.953, 6.048], [2.415, 3.597, 16.229], [8.203, 7.296, 10.639], [10.404, 8.696, 9.727], [10.228, 3.686, 12.354], [9.209, 6.753, 8.415], [0.376, 6.528, 6.596], [5.028, 0.92, 8.665], [8.524, 6.174, 16.049], [9.854, 1.72, 9.079], [5.696, 10.062, 8.165], [9.309, 6.097, 6.966], [1.32, 4.409, 7.578], [4.432, 7.34, 16.51], [7.858, 9.981, 21.944], [2.58, 8.552, 20.056], [2.604, 2.246, 23.709], [6.108, 3.617, 22.234], [4.167, 5.595, 13.316], [1.349, 0.413, 17.908], [4.36, 6.201, 23.337], [2.632, 0.959, 20.085], [2.608, 3.616, 22.236], [4.243, 2.221, 19.658], [9.607, 8.867, 22.237], [0.784, 5.747, 17.822], [6.111, 5.055, 23.76], [8.03, 2.256, 19.573], [9.865, 10.162, 17.797], [7.856, 7.455, 21.752], [0.86, 6.202, 23.337], [0.855, 7.454, 21.752], [9.608, 7.497, 23.71], [6.028, 8.74, 20.091], [1.466, 1.776, 16.227], [6.11, 10.306, 23.759], [3.059, 4.994, 14.854], [5.993, 9.531, 16.323], [9.403, 6.093, 19.465], [9.647, 0.842, 19.468], [2.605, 7.496, 23.712], [0.912, 3.085, 18.088], [2.607, 8.866, 22.238], [7.86, 6.202, 23.336], [4.353, 7.454, 21.753], [3.617, 5.88, 16.695], [0.858, 0.953, 23.334], [0.858, 9.98, 21.946], [0.918, 1.865, 19.69], [4.598, 0.56, 18.562], [9.995, 1.344, 16.546], [6.359, 3.642, 15.73], [0.854, 2.204, 21.75], [6.091, 6.191, 19.362], [9.389, 8.143, 14.532], [7.604, 8.126, 15.954], [7.887, 7.31, 19.705], [9.608, 10.305, 23.76], [4.351, 2.204, 21.751], [4.304, 7.223, 19.735], [0.86, 4.731, 21.947], [2.609, 10.304, 23.761], [2.728, 6.091, 19.437], [6.105, 2.247, 23.705], [0.4, 8.357, 17.719], [0.702, 7.255, 19.405], [2.611, 5.054, 23.762], [4.358, 0.953, 23.335], [9.605, 2.247, 23.706], [4.358, 4.73, 21.946], [6.106, 7.497, 23.708], [9.608, 3.618, 22.234], [9.692, 3.34, 20.137], [7.859, 0.954, 23.333], [4.357, 9.98, 21.947], [7.367, 0.86, 18.215], [4.295, 8.226, 17.938], [6.107, 8.868, 22.236], [2.453, 4.492, 18.125], [7.853, 2.206, 21.75], [6.154, 3.01, 20.072], [6.103, 9.806, 18.243], [9.609, 5.056, 23.76], [9.634, 8.557, 20.09], [7.859, 4.733, 21.944], [4.345, 3.618, 18.187], [8.071, 3.527, 18.0], [8.613, 9.882, 16.248], [4.744, 9.876, 14.42], [4.346, 9.677, 12.347], [9.814, 4.449, 18.418], [2.841, 0.701, 15.192], [7.749, 8.412, 18.071], [2.641, 1.788, 13.523], [2.878, 10.014, 18.774], [2.546, 3.464, 20.047], [6.298, 4.041, 13.294], [7.852, 4.88, 14.599], [8.851, 3.158, 14.569], [1.331, 5.718, 14.612], [6.192, 4.694, 17.663], [7.9, 1.582, 15.974], [4.034, 3.125, 14.24], [10.645, 6.867, 15.886]]}, "run_times": ["melt and quench of 2 cells with the learned potential PET-MAD, 64 runs (162 atoms): 3,751 to 5,517 s each on 4 vCPUs (AMD EPYC).", "r²SCAN relaxation, 128 runs (162 atoms): 134 to 1,151 s each on 16 vCPUs (AMD EPYC, Intel Xeon).", "HSE06 single point, 4 runs (162 atoms): 426 to 586 s each on 16 vCPUs (AMD EPYC)."]}